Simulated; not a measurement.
{"material": "amorphous Hf₆₇Mg₃₃ oxide", "family": "amorphous high-κ oxides", "design": {"base": "Hf", "second": "Mg", "second_percent": 33, "third": null, "third_percent": 0, "fourth": null, "fourth_percent": 0, "nitrogen": 0}, "nominal_atomic_percent": {"Hf": 25.09, "Mg": 12.36, "O": 62.55}, "method": "One cell of this glass, which learned potentials quenched from the melt and DFT then relaxed. One cell's values scatter about the glass's. Springs kept the hot anions from pairing. So fast a quench leaves more disorder than a real glass has, and the composition may really crystallise or unmix. VASP then calculated the cells in r²SCAN+rVV10 at one k-point, without spin. A cell counts as relaxed if no force is over 0.15 eV/Å. A learned potential proposes how the ions follow a strain or a field, and directions in which it slides are pinned. That can leave one cell's modulus a fifth too high. The moduli are Voigt's averages, an upper bound. Neighbours are counted within 1.32 times the cation's usual distance to its three nearest anions, and their means are over the cations. The mean bond length averages each kind of bond's median. The formation energy is from the elements' crystals and molecules, whose runs had their own cutoff and k-meshes, with no correction. The electrons' responses are plain r²SCAN's. The spectrum is of independent electrons on a finer mesh, with the empty bands raised by HSE06's shift. Tauc's line is fitted where α is 30,000 to 200,000 per cm, and no gap is given where it ends well below the cells' lowest transitions. The index is at 633 nm, from ε∞ in a finite field, with that spectrum's dispersion.", "check_against_measurements": {"summary": "Against measurements on dense films and bulk glasses of oxides and oxynitrides, this method's mean error, and its root-mean-square error in a change, were: density 1% low and 5% (45 cases); Young's modulus 18% low and 21% (29 cases); index 1% high and 3% (34 cases); dielectric constant κ 3% low and 37% (76 cases); Tauc gap 13% low and 23% (31 cases, and 1 with no value). Over amorphous materials of all sorts, they were 1% high and 2% for 50 bond lengths, and 1% high and 13% for 53 coordination numbers. No formation energy or thermal conductivity was compared.", "properties": {"density": {"bar": "met", "least_change_taken_as_resolved": "12%"}, "Young's modulus": {"bar": "missed, with an error in a change of 21% (23% among films), against a bar of 11% and 64% for predicting no change", "least_change_taken_as_resolved": "26%"}, "refractive index": {"bar": "missed, with an error in a change of 4.1% among films, against a bar of 3.5% and 19% for predicting no change", "least_change_taken_as_resolved": "7%"}, "dielectric constant κ": {"bar": "missed, with an error in a change of 37% (45% among films), against a bar of 15% and 90% for predicting no change", "least_change_taken_as_resolved": "57%"}, "Tauc gap": {"bar": "missed, with an error in a change of 23%, against a bar of 9% and 39% for predicting no change", "least_change_taken_as_resolved": "26%"}, "mean bond length": {"bar": "missed, with an error in a change of 2.7% among films, against a bar of 2% and 22% for predicting no change", "least_change_taken_as_resolved": "4%"}, "mean coordination number": {"bar": "missed, with an error in a change of 13% (15% among films), against a bar of 10% and 69% for predicting no change", "least_change_taken_as_resolved": "17%"}}}, "atoms_in_the_cell": {"Hf": 25, "Mg": 13, "O": 63}, "density_g_per_cm3": 7.893, "youngs_modulus_gpa": 135.748, "mean_coordination": 5.842, "mean_bond_length_angstrom": 2.082, "formation_energy_ev_per_atom": -3.519, "bulk_modulus_gpa": 113.893, "shear_modulus_gpa": 52.157, "failures": [], "structure_from_the_learned_potential": {"cubic_cell_side_angstrom": 10.695, "positions_angstrom": {"Hf": [[3.991, 5.824, 9.959], [9.3, 1.257, 5.197], [3.187, 1.609, 9.681], [8.208, 9.035, 3.067], [0.241, 7.048, 4.915], [0.265, 1.463, 8.075], [0.511, 9.105, 7.449], [9.226, 6.447, 7.963], [3.442, 7.204, 6.95], [6.724, 0.146, 9.755], [4.75, 9.482, 4.021], [6.126, 1.354, 6.774], [3.548, 10.443, 6.833], [9.806, 8.704, 10.268], [1.161, 10.083, 4.044], [6.236, 5.051, 6.581], [0.572, 3.72, 10.504], [1.65, 6.503, 1.269], [9.981, 4.163, 2.82], [5.815, 3.238, 9.47], [2.251, 2.475, 4.615], [3.381, 5.955, 4.016], [3.855, 3.365, 2.052], [6.608, 7.709, 9.3], [1.293, 4.672, 7.49]], "Mg": [[9.472, 0.559, 1.661], [6.023, 1.014, 1.783], [3.789, 8.988, 9.671], [8.712, 3.335, 8.484], [8.378, 2.851, 0.627], [7.785, 8.979, 6.472], [9.012, 4.536, 5.581], [1.221, 1.786, 2.106], [7.012, 3.637, 3.654], [6.514, 6.868, 4.021], [7.655, 5.781, 0.821], [5.498, 7.953, 1.462], [2.083, 9.582, 1.224]], "O": [[5.275, 10.452, 8.046], [0.425, 1.318, 4.18], [1.612, 6.822, 3.319], [1.193, 3.592, 3.274], [7.165, 5.269, 4.78], [2.05, 5.227, 10.463], [2.566, 8.848, 7.941], [2.913, 9.53, 3.121], [1.568, 3.156, 6.321], [7.238, 7.179, 7.43], [4.442, 3.944, 0.051], [4.722, 7.434, 3.348], [10.672, 5.228, 1.195], [4.667, 7.454, 8.618], [2.111, 6.114, 5.732], [4.515, 2.25, 8.131], [9.652, 2.514, 6.89], [4.744, 6.162, 5.728], [5.885, 6.466, 0.087], [1.612, 3.01, 8.843], [6.953, 8.656, 4.69], [7.577, 4.023, 10.049], [0.694, 8.173, 0.699], [2.938, 10.532, 10.494], [2.206, 0.702, 8.059], [8.489, 6.973, 9.954], [8.868, 3.055, 4.303], [0.674, 10.621, 2.06], [7.757, 0.326, 6.21], [7.156, 1.814, 8.571], [6.236, 3.146, 5.95], [10.464, 5.633, 6.48], [3.365, 5.377, 2.049], [7.672, 1.047, 0.637], [1.379, 8.677, 5.61], [10.18, 2.528, 1.429], [7.356, 7.318, 2.268], [2.458, 0.49, 5.316], [9.761, 5.707, 4.033], [10.586, 10.249, 9.101], [0.06, 7.601, 8.741], [2.205, 2.593, 0.586], [10.541, 0.093, 6.492], [8.579, 0.334, 3.46], [5.169, 1.424, 10.569], [9.945, 2.288, 9.63], [8.089, 4.262, 2.021], [7.914, 9.367, 8.986], [5.693, 2.784, 2.488], [5.962, 9.876, 2.481], [3.705, 3.955, 4.163], [2.864, 5.682, 8.178], [10.389, 4.811, 8.875], [5.708, 9.179, 10.461], [3.08, 1.702, 2.873], [5.396, 4.924, 8.46], [10.111, 8.689, 3.846], [4.123, 8.743, 5.832], [3.322, 7.55, 0.373], [9.616, 8.03, 6.529], [8.854, 9.426, 1.149], [5.005, 0.408, 5.379], [8.114, 4.787, 7.331]]}}, "structure_relaxed_by_dft": {"cubic_cell_side_angstrom": 10.677, "positions_angstrom": {"Hf": [[3.968, 5.812, 9.946], [9.297, 1.253, 5.177], [3.176, 1.62, 9.659], [8.191, 9.028, 3.06], [0.238, 7.025, 4.919], [0.257, 1.47, 8.054], [0.515, 9.103, 7.437], [9.216, 6.432, 7.957], [3.411, 7.2, 6.932], [6.716, 0.135, 9.726], [4.744, 9.469, 4.026], [6.126, 1.367, 6.753], [3.554, 10.434, 6.837], [9.787, 8.687, 10.24], [1.164, 10.047, 4.035], [6.235, 5.089, 6.578], [0.568, 3.724, 10.497], [1.639, 6.499, 1.274], [9.968, 4.16, 2.824], [5.807, 3.234, 9.447], [2.274, 2.447, 4.608], [3.373, 5.941, 4.01], [3.824, 3.359, 2.038], [6.583, 7.682, 9.28], [1.292, 4.654, 7.476]], "Mg": [[9.458, 0.554, 1.646], [5.984, 1.012, 1.758], [3.783, 8.97, 9.656], [8.697, 3.33, 8.481], [8.35, 2.843, 0.639], [7.772, 8.969, 6.475], [9.003, 4.5, 5.595], [1.212, 1.778, 2.115], [6.997, 3.641, 3.641], [6.517, 6.861, 4.008], [7.635, 5.776, 0.826], [5.476, 7.939, 1.462], [2.084, 9.564, 1.217]], "O": [[5.28, 10.437, 8.038], [0.446, 1.316, 4.172], [1.603, 6.8, 3.32], [1.212, 3.575, 3.253], [7.164, 5.266, 4.779], [2.043, 5.22, 10.452], [2.567, 8.848, 7.936], [2.909, 9.488, 3.116], [1.57, 3.132, 6.307], [7.213, 7.144, 7.405], [4.396, 3.914, 0.022], [4.718, 7.416, 3.351], [10.651, 5.229, 1.198], [4.648, 7.44, 8.596], [2.094, 6.087, 5.73], [4.502, 2.23, 8.091], [9.642, 2.539, 6.866], [4.716, 6.154, 5.722], [5.863, 6.445, 0.092], [1.605, 3.008, 8.83], [6.946, 8.65, 4.689], [7.555, 4.02, 10.042], [0.687, 8.162, 0.696], [2.938, 10.521, 10.467], [2.185, 0.704, 8.038], [8.476, 6.959, 9.939], [8.856, 3.045, 4.29], [0.67, 10.595, 2.06], [7.759, 0.335, 6.196], [7.149, 1.813, 8.553], [6.239, 3.164, 5.97], [10.444, 5.62, 6.474], [3.375, 5.383, 2.033], [7.65, 1.038, 0.634], [1.402, 8.638, 5.616], [10.155, 2.522, 1.435], [7.342, 7.312, 2.256], [2.47, 0.463, 5.299], [9.738, 5.694, 4.042], [10.549, 10.241, 9.085], [0.076, 7.593, 8.724], [2.19, 2.586, 0.591], [10.531, 0.099, 6.465], [8.574, 0.337, 3.448], [5.159, 1.419, 10.533], [9.925, 2.291, 9.62], [8.08, 4.259, 2.019], [7.897, 9.335, 8.938], [5.678, 2.797, 2.456], [5.96, 9.86, 2.48], [3.7, 3.943, 4.147], [2.851, 5.674, 8.17], [10.374, 4.811, 8.866], [5.702, 9.157, 10.444], [3.086, 1.672, 2.858], [5.383, 4.915, 8.443], [10.094, 8.675, 3.857], [4.134, 8.737, 5.837], [3.313, 7.55, 0.377], [9.6, 8.019, 6.525], [8.836, 9.408, 1.135], [5.002, 0.425, 5.364], [8.104, 4.776, 7.339]]}}, "run_times": ["melt and quench on the learned potential PET-MAD-S 1.6 (with VASP's single points, to correct its pressure), 6 runs (99 to 101 atoms): 3,745 to 10,158 s each on 4 vCPUs (AMD EPYC, Intel Xeon).", "r²SCAN+rVV10 relaxation in VASP, 6 runs (99 to 101 atoms): 242 to 512 s each on 16 vCPUs (AMD EPYC, Intel Xeon).", "r²SCAN response to a field in VASP, 4 runs (99 to 101 atoms): 745 to 1,929 s each on 16 vCPUs (AMD EPYC, Intel Xeon).", "r²SCAN+rVV10 force constants in VASP, 4 runs (99 to 101 atoms): 468 to 816 s each on 16 vCPUs (AMD EPYC, Intel Xeon).", "r²SCAN+rVV10 elastic constants in VASP, 5 runs (99 to 101 atoms): 737 to 1,262 s each on 16 vCPUs (AMD EPYC, Intel Xeon).", "HSE06 levels in VASP, 4 runs (99 to 101 atoms): 170 to 598 s each on 16 vCPUs (AMD EPYC, Intel Xeon).", "r²SCAN optical spectrum in VASP, 4 runs (99 to 101 atoms): 441 to 832 s each on 16 vCPUs (AMD EPYC, Intel Xeon).", "r²SCAN+rVV10 elastic constants in VASP, with no result: 819 s on 16 vCPUs (Intel Xeon)."]}